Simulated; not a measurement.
{"formula": "SrSn2P2", "space_group": "R-3m", "property": "band gap", "method": {"name": "HSE06, without phonons or spin–orbit coupling, but for the values that name the coupling", "program": "dft", "known_error": "In our tests on 27 semiconductors to which it gave under 1 eV, HSE06 missed the measured gap by 0.2 eV on average."}, "notes": ["HSE06's band edges were sought on its k-mesh, at points where the ground state's bands lie at or near their edges, and where its own levels pointed to a narrower gap. So a place that symmetry doesn't fix is usually taken from those bands, and is only rough.", "The change that spin–orbit coupling makes to the gap is from HSE06 made self-consistent with it.", "Coordinates of k are in the reciprocal axes of the conventional cell."], "caution": "Some of these results are doubtful; see the notes after them.", "structure": {"cell": {"a": 4.112, "c": 26.363}, "sites": [["Sr", "3a", 0, 0, 0], ["Sn", "6c", 0, 0, 0.2104], ["P", "6c", 0, 0, 0.4069]], "relaxed_in": "r²SCAN+rVV10", "starting_structure": "a calculated one, made by putting other elements into a structure from the Materials Project or the Crystallography Open Database and relaxing it with the learned potential PET-OMat"}, "values": {"band_gap_eV": 0.06, "gap_type": "indirect", "valence_top_at": "Γ", "conduction_bottom_at": "near k = (0.45, 0, 0.73)", "least_direct_gap_eV": 0.21, "least_direct_gap_at": "Γ", "band_gap_with_spin_orbit_eV": 0.06, "least_direct_gap_with_spin_orbit_eV": 0.17}, "ground_state": {"method": "r²SCAN+rVV10", "program": "dft", "energy_above_hull_meV_per_atom": 0, "band_gap_eV": 0.0, "band_gap_with_spin_orbit_eV": 0.0, "magnetic_order": "none"}, "notes_on_the_results": {"notes": ["In so narrow a gap the coupling may have inverted the bands, which this calculation doesn't check.", "The remaining notes are on the crystal's structure and ground state.", "The ground state's bands, in r²SCAN+rVV10, touch or overlap only slightly, and that functional can close a real gap."]}, "run_times": {"this_property": ["HSE06 single point with band energies, 3 runs (5 atoms, 121 k-points): from 28 s (bands at 3 k-points) to 76 s (bands at 4 k-points) on 16 vCPUs, summing to 2.3 min.", "HSE06+SOC single point with band energies, 3 runs (5 atoms, 121 k-points): from 66 s (bands at 1 k-point) to 2.6 min (bands at 3 k-points) on 16 vCPUs (AMD EPYC), summing to 5.7 min.", "Together these used 2.1 vCPU-hours."]}}